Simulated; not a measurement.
{"formula": "MnPt6Zn", "space_group": "P4/mmm", "property": "orbital make-up of the electronic states", "method": {"name": "r²SCAN, with Löwdin's projections of the states", "program": "our DFT code", "known_error": "In our tests on 61 crystals, our DFT code and VASP agreed within 0.05 eV on a centre and 1 point on a share nine times in ten, but another choice of orbitals often changes a share by 10 to 60% of itself, and typically moves a centre by 0.1 eV, or by 0.3 for an early metal's d and 0.7 for a metal's p."}, "notes": ["Our DFT code projects the states on free atoms' orbitals, made orthogonal by Löwdin's method, and our own script averages over energy, so counts and shares are approximate.", "A shell's centre is the mean energy of the middle 80% of its filled states, over all its element's atoms, and its marks are the means around their 10% and 90% points. Its count includes its share of the bonds, so a formally empty shell has one too.", "In our tests against measurement (in arXiv:1505.05245 and arXiv:2007.11150), r²SCAN put the d states of Zn and Cd 1.6 to 3.2 eV too high.", "Energies are from the Fermi level, and states are counted down to −12 eV, or −17 for Zn 3d. A shell may have gaps between its marks, so its centre is a mean and needn't be a level. Weight in a distant band can pull a mark far out, and the centre too.", "Densities of states are of both spins, and are converged to about 5%, except beside narrow peaks and in dips. Those at the Fermi level are averaged over about 0.1 eV, so beside a steep edge they take in its tail.", "The rest of the states lies in shells that aren't named, such as most elements' outer s, or in no orbital, as between the atoms. Most metals' empty p shells aren't projected on, so their neighbours' counts and shares take in part of that weight.", "These states are calculated without spin–orbit coupling, which would split Pt 5d.", "The remaining notes are on the crystal's structure and ground state.", "r²SCAN can give a metal moments that are too large, or that the real one lacks, and can choose the wrong order."], "values": {"filled_shells": {"Mn 3d": {"electrons_per_atom": 5.5, "centre_eV": -2.84, "lower_mark_eV": -5.2, "upper_mark_eV": -0.9}, "Pt 5d": {"electrons_per_atom": 9.0, "centre_eV": -3.43, "lower_mark_eV": -6.0, "upper_mark_eV": -1.0}, "Zn 3d": {"electrons_per_atom": 10.0, "centre_eV": -7.15, "lower_mark_eV": -7.5, "upper_mark_eV": -5.8}}, "states_at_the_fermi_level_per_eV_per_atom": 0.74, "mean_states_per_eV_per_atom_in_ranges_from_the_fermi_level": {"−1.5 to 0 eV": 1.0, "−0.3 to 0 eV": 0.71, "0 to 0.3 eV": 0.73, "0 to 1.5 eV": 0.35}, "shares_at_the_fermi_level_percent": {"Pt 5d": 83, "Mn 3d": 3, "the rest": 13}, "states_at_the_fermi_level_per_eV_per_atom_of_its_element": {"Mn 3d": 0.21, "Pt 5d": 0.82, "Zn 3d": 0.009}}, "structure": {"cell": {"a": 3.905, "c": 7.785}, "sites": [["Mn", "1a", 0, 0, 0], ["Pt", "1c", 0.5, 0.5, 0], ["Pt", "1d", 0.5, 0.5, 0.5], ["Pt", "4i", 0, 0.5, 0.2507], ["Zn", "1b", 0, 0, 0.5]], "relaxed_in": "r²SCAN", "starting_structure": "a calculated one from the Alexandria database"}, "ground_state": {"method": "r²SCAN", "program": "our DFT code", "energy_above_hull_meV_per_atom": 0, "magnetic_order": "ferromagnetic"}, "notes_on_the_results": {"notes": ["Within 1.5 eV of the Fermi level the density of states, per eV and atom and averaged over about 0.1 eV, is highest (1.54) at the lower end of that range. Within 1.5 eV of the Fermi level it is lowest (0.10) at +1.25 eV."]}, "run_times": {"this_property": ["Our DFT code, r²SCAN single point with density of states (8 atoms, 405 k-points, 2,601-point k-mesh for the density of states, spin-polarised): 30 s on 16 vCPUs (AMD EPYC)."]}}